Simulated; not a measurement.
{"formula": "Cu2MoS4", "space_group": "P-42m", "property": "point defect", "of": {"defect": "S vacancy"}, "method": {"name": "r²SCAN+rVV10 supercell at one k-point, searched from several starting structures in PBEsol, corrected for its size, and set against HSE06's band edges", "program": "VASP 6.6.1, with our DFT code for the band edges and the permittivity, and pydefect 0.10.1 for the correction", "known_error": "Seven anion vacancies' levels were 0.6 eV from measured ones on average; formation energies were 0.5 eV off for Schottky and Frenkel pairs, nearly all in halides, and a like calculation of neutral oxygen vacancies was 0.8 eV off."}, "notes": ["Charges from +2 to −2 were calculated, in a supercell of 56 atoms whose images lie 10.7 Å apart. There, at one mean-value k-point, away from Γ, VASP relaxed ten defect structures with PBEsol, and then, with r²SCAN+rVV10, the best at each charge that the defect held. A relaxation stops, often at its first step in the second functional, once it is predicted to gain under 4 meV more in the first or 8 meV in the second, and that gain is counted. One that runs out of steps may have up to 50 meV left. The size correction (after Kumagai and Oba) uses a static permittivity of 5.0 to 7.7 by axis.", "The remaining notes are on the crystal's structure and ground state.", "r²SCAN+rVV10 puts Cu's and Ag's filled d levels too high, so such a compound's gap is typically 0.6 to 1.1 eV too narrow, and can close."], "caution": "Some of these results are doubtful; see the notes after them.", "structure": {"cell": {"a": 5.36, "c": 5.166}, "sites": [["Cu", "2e", 0.5, 0, 0], ["Mo", "1a", 0, 0, 0], ["S", "4n", 0.2404, 0.2404, 0.2494]], "relaxed_in": "r²SCAN+rVV10", "starting_structure": "a calculated one from the Alexandria database"}, "values": {"host_band_gap_eV": 1.83, "stable_charges": [1, 0], "transition_levels": [{"charges": "+1/0", "above_valence_band_eV": 0.45, "below_conduction_band_eV": 1.37}], "formation_energy_with_fermi_level_at_valence_band_top_eV": {"+1": 2.24, "0": 2.69, "-1": 4.8}, "formation_energy_with_fermi_level_in_mid_gap_eV": 2.69, "growth_for_these_energies": {"favours_the_defect": "most", "chemical_potentials_from_elements_at_0_K_eV": {"S": -0.41}, "in_equilibrium_with": ["the phases into which the crystal would decompose, in its place", "solid CuS from our own calculations", "solid Cu₃S₂ (structure by analogy)"]}, "opposite_growth": {"chemical_potentials_from_elements_at_0_K_eV": {"S": -0.06}, "in_equilibrium_with": ["the phases into which the crystal would decompose, in its place", "solid CuS from our own calculations", "solid CuS₂ from the Materials Project"], "adds_to_formation_energy_eV": 0.35}, "unpaired_electrons": {"+1": 1, "0": 0}, "capture_of_a_carrier": {"charge_before": 1, "captures": "electron", "zero_phonon_line_eV": 1.37, "relaxation_energy_eV": 0.26, "mean_phonon_energy_meV": 14, "huang_rhys_factor": 19.3, "classical_barrier_to_nonradiative_capture_eV": 1.17, "emission_peak_if_radiative_eV": 1.11, "emission_width_at_300_K_eV": 0.28}}, "ground_state": {"method": "r²SCAN+rVV10", "program": "our DFT code", "energy_above_hull_meV_per_atom": 75, "magnetic_order": "none"}, "notes_on_the_results": {"notes": ["Aligned by the mean electrostatic potential, HSE06's valence-band top lies 0.49 eV below r²SCAN+rVV10's, and its conduction-band bottom 0.18 eV above r²SCAN+rVV10's, whose gap is 1.16 eV with the supercell's settings. Unless it is said below, a deep level stays put while those edges move, so its depth changes by that edge's shift.", "No negative state was found to be stable in the gap (though the crossing (0/−1) lies only 0.29 eV inside the conduction band).", "At a charge of +1, with one unpaired electron and 85% of the atoms' spin on one Mo, its nearest Mo (at first 2.23 Å away) moves about 0.05 Å outwards, and its 2 nearest Cu (at first 2.29 Å away) move about 0.4 Å outwards. At a charge of 0, its nearest Mo (at first 2.23 Å away) moves about 0.25 Å outwards, and its 2 nearest Cu (at first 2.29 Å away) move about 0.05 Å outwards.", "These energies put the crystal 75 meV per atom above its competing phases of other formulas, so it is taken as level with them, which narrows the chemical potentials' range or fixes them.", "At a charge of +1 the defect can capture an electron from the conduction-band bottom, which frees 1.37 eV. The atoms then move, by 5.4 amu^½ Å in mass-weighted distance, and give 0.26 eV to phonons, so the emission peaks at 1.11 eV. By the forces that set off that motion, the phonons' mean energy is 14 meV, and so the Huang–Rhys factor is 19. That makes the band 0.14 eV wide at half its height in the cold, and 0.28 eV at 300 K. The two states' parabolas cross 1.2 eV up, which is the classical barrier to capture without light. Any error in HSE06's gap passes into these energies. Stiff modes rule the phonons' mean energy, so the Huang–Rhys factor is a lower bound. In our tests in GaN, this method's emission peaks were 0.15 to 0.9 eV too low.", "With the Fermi level at the valence-band top, the formation energy is 3.71 eV at a charge of +2. By these runs that charge is never stable, and in a larger cell the defect may not keep it.", "No growth is in equilibrium with so unstable a crystal. Its own atoms' chemical potentials are on average 0.08 eV higher than those that are used, and one element's may be many times that, which would shift the formation energies, but not the levels.", "At a charge of −1, where it isn't stable, the last carriers may be the band's own, which only so small a cell holds near the defect. The level (+1/0) lies inside r²SCAN's own valence band, and would leave the gap if it moved with that edge to HSE06's.", "The remaining notes are on the crystal's structure and ground state.", "Another structure of this formula, one built by analogy with a form of Cu₂WS₄, in space group I-42m, lies 7 meV per atom below the crystal."]}, "run_times": {"this_property": ["Our DFT code, r²SCAN single point, 2 runs (7 atoms): 6 s (54 k-points) and 12 s (250 k-points) on 4 vCPUs (AMD EPYC).", "Our DFT code, r²SCAN single point with band energies, 2 runs (7 atoms, 54 k-points): 8 s (bands at 62 k-points) and 10 s (bands at 24 k-points) on 4 vCPUs (AMD EPYC).", "Our DFT code, HSE06 single point with band energies (7 atoms, 108 k-points, bands at 7 k-points): 61 s on 16 vCPUs (AMD EPYC).", "Our DFT code, r²SCAN single point with band energies (7 atoms, 128 k-points, bands at 4 k-points): 7 s on 4 vCPUs (Intel Xeon).", "Our DFT code, r²SCAN DFPT Γ-point phonons, permittivity and Born charges with their ground state (7 atoms, 96 k-points, further k-points of its own for the field's response): 15 s on 16 vCPUs (AMD EPYC).", "pydefect, finite-size charge corrections, 12 runs: 2 to 4 s each on 4 vCPUs, summing to 31 s.", "Its runs, timed or not, include those on the perfect crystal, and any on an element, but not those behind its hull of competing phases."]}}